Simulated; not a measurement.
{"formula": "Ag2TeSe3", "space_group": "Immm", "property": "plasma frequency and Fermi velocity", "method": {"name": "r²SCAN", "program": "The DFT code and BoltzTraP2 26.3.1", "known_error": "In our tests on 28 metals, its plasma frequencies missed the measured ones by 13% in the median and were mostly too high, most of all in the magnets Fe and FeSn, at 1.7 and 2.6 times the measured."}, "notes": ["BoltzTraP2 interpolated the bands from 14700 irreducible k-points. The sums over the Fermi surface are at 300 K, without spin–orbit coupling. The plasma frequency is Drude's, unscreened. All electrons are taken to have one mean free path λ, which isn't calculated. Correlations that make electrons heavier are left out.", "The remaining notes are on the crystal's structure and ground state.", "The crystal lies 14 meV per atom above another structure of this formula, one built by analogy with a form of Ag₂TeS₃, in space group Cc.", "r²SCAN puts Cu's and Ag's filled d levels too high, so such a compound's gap is typically 0.6 to 1.1 eV too narrow, and can close."], "structure": {"cell": {"a": 4.023, "b": 5.676, "c": 11.949}, "sites": [["Ag", "4i", 0, 0, 0.337], ["Te", "2a", 0, 0, 0], ["Se", "2d", 0.5, 0, 0.5], ["Se", "4j", 0.5, 0, 0.1682]], "relaxed_in": "r²SCAN", "starting_structure": "a calculated one from the Alexandria database"}, "values": {"plasma_frequency_eV": 3.22, "rms_fermi_velocity_1e5_m_per_s": 6.1, "resistivity_times_mean_free_path_1e-16_ohm_m2": 31.2, "lowest_plasma_frequency_eV": 2.7, "highest_plasma_frequency_eV": 3.93, "resistivity_times_mean_free_path_along_best_axis_1e-16_ohm_m2": 24.4, "resistivity_times_mean_free_path_along_worst_axis_1e-16_ohm_m2": 38.8}, "ground_state": {"method": "r²SCAN", "program": "dft", "energy_above_hull_meV_per_atom": 14, "magnetic_order": "none"}, "notes_on_the_results": {"notes": ["The plasma frequency is 3.93 eV along b, 2.89 along a and 2.70 along c, with a root mean square of 3.22. On their own k-mesh, these sums have 0.24 states per eV and atom at the Fermi level.", "The resistivity times λ is 24.4 × 10⁻¹⁶ Ω m² along b, 34.0 along a and 38.8 along c, with a harmonic mean of 31.2."]}, "run_times": {"this_property": ["r²SCAN single point with band energies (6 atoms, 320 k-points, bands at 98 k-points): 19 s on 4 vCPUs (Intel Xeon).", "r²SCAN single point with band energies, 19 runs (6 atoms, 320 k-points): from 7 s (bands at 320 k-points) to 52 s (bands at 1,838 k-points) on 16 vCPUs, summing to 6.8 min.", "BoltzTraP2, band interpolation and Boltzmann transport, 4 runs (6 atoms, 3 bands): from 5 s (98 irreducible k-points) to 18 s (1,734 irreducible k-points) on 4 vCPUs (AMD EPYC), summing to 35 s.", "BoltzTraP2, band interpolation and Boltzmann transport, 2 runs (6 atoms, 3 bands): 91 s (5,117 irreducible k-points) and 17 min (14,700 irreducible k-points) on 32 vCPUs.", "Together these used 12 vCPU-hours."]}}